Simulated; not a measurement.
{"formula": "In3AlN4", "space_group": "Cm", "property": "point defect", "of": {"defect": "In on Al's site"}, "method": {"name": "DD-RSH-CAM supercell at one k-point, with the atoms held where r²SCAN left them after a search in PBEsol, and corrected for its size", "program": "VASP 6.6.1, with our DFT code for the band gap and the permittivities, and pydefect 0.10.1 for the correction", "known_error": "This sort of defect wasn't checked systematically, but donors' levels deeper than 0.1 eV were 0.4 eV from measured ones on average, and anion vacancies' 0.2 eV."}, "notes": ["Charges from +2 to −2 were calculated, in a supercell of 72 atoms whose images lie 10.3 Å apart. There, at one mean-value k-point, away from Γ, VASP relaxed 15 defect structures with PBEsol, and then, with r²SCAN, the best at each charge that the defect held. A relaxation stops, often at its first step in the second functional, once it is predicted to gain under 4 meV more in the first or 8 meV in the second, and that gain is counted. One that runs out of steps may have up to 50 meV left. The size correction (after Kumagai and Oba) uses a static permittivity of 11.2 to 12.2 by axis.", "An electron that might trap itself beside it wasn't sought. Only the nearest neighbours are listed, so longer bonds may be left out."], "structure": {"cell": {"a": 12.596, "b": 3.421, "c": 5.952, "beta": 117.86}, "sites": [["In", "2a", 0, 0, 0], ["In", "2a", 0.2424, 0, 0.9055], ["In", "2a", 0.4867, 0, 0.4897], ["Al", "2a", 0.7442, 0, 0.4169], ["N", "2a", 0.1964, 0, 0.2227], ["N", "2a", 0.4326, 0, 0.0973], ["N", "2a", 0.6818, 0, 0.6555], ["N", "2a", 0.9157, 0, 0.5901]], "relaxed_in": "r²SCAN", "starting_structure": "an ordered model of a disordered alloy, made by putting other elements into a structure from the Materials Project or the Crystallography Open Database and relaxing it with the learned potential PET-OMat"}, "values": {"host_band_gap_eV": 1.53, "stable_charges": [0], "transition_levels": []}, "ground_state": {"method": "r²SCAN", "program": "our DFT code", "energy_above_hull_meV_per_atom": 69, "magnetic_order": "none"}, "notes_on_the_results": {"notes": ["VASP then ran DD-RSH-CAM on one of the defect's structures and on the perfect cell, with the atoms held. Those are the states that were stable in r²SCAN or might become so, and the hybrid hasn't tested any other charge. The valence-band top is the perfect cell's highest level, moved by r²SCAN's step from its k-point to the true top, and the gap of 1.5 eV is DD-RSH-CAM's by our DFT code. DD-RSH-CAM's share of exact exchange falls from 100% at short range to 15% at long range, which is the inverse of the crystal's electronic permittivity, and is half way between at 0.4 Å.", "The defect is neutral at every Fermi level, with no level found in the gap. No positive state was found to be stable in the gap. No negative state was found to be stable in the gap.", "Counting from the valence-band top, the study from r²SCAN's energies, in HSE06's gap of 1.4 eV, has no level in the gap.", "At a charge of 0, it has 4 N at 2.15 to 2.21 Å, where Al had 4 N at 1.91 to 1.99 Å.", "The remaining notes are on the crystal's structure and ground state.", "At its size, the gap in r²SCAN is typically 20 to 40% too narrow, by our tests, and can be under half the real one."]}, "run_times": {"this_property": ["Our DFT code, r²SCAN DFPT permittivity and Born charges with their ground state (8 atoms, 384 k-points, 384-point k-mesh for the density and further k-points of its own for the field's response): 72 s on 16 vCPUs (AMD EPYC).", "Our DFT code, RPA@r²SCAN dielectric matrix at one q-point with its ground state (8 atoms, 6 k-points, 1,018 empty bands, 150 eV screening cutoff): 17 s on 16 vCPUs (AMD EPYC).", "Our DFT code, DD-RSH-CAM single point (8 atoms, 135 k-points): 40 s on 16 vCPUs (AMD EPYC).", "Our DFT code, r²SCAN single point (8 atoms, 80 k-points): 5 s on 4 vCPUs (AMD EPYC).", "Our DFT code, HSE06 single point (8 atoms, 135 k-points): 39 s on 16 vCPUs (AMD EPYC).", "Our DFT code, r²SCAN single point with band energies (8 atoms, 225 k-points, bands at 4 k-points): 9 s on 4 vCPUs (AMD EPYC).", "Our DFT code, r²SCAN DFPT Γ-point phonons, permittivity and Born charges with their ground state (8 atoms, 384 k-points, 384-point k-mesh for the density and further k-points of its own for the field's response): 61 s on 16 vCPUs (AMD EPYC).", "pydefect, finite-size charge corrections, 15 runs: 2 to 3 s each on 4 vCPUs (Intel Xeon), summing to 31 s.", "Its runs, timed or not, include those on the perfect crystal, and the semilocal search for the defect's structures."]}}